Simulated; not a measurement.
{"formula": "BaMgSbH", "space_group": "P3m1", "property": "band gap under pressure", "method": {"name": "r²SCAN+rVV10, from cells of slightly less and more volume with the shape and atoms relaxed, at 0 K", "program": "dft", "known_error": "In our tests of r²SCAN on nine mostly stiff crystals without moments, the gap's dE/d ln V was on average 1.0 eV from the measured one and its dE/dP 7 meV per GPa, though a soft crystal's error per GPa can be many times that."}, "notes": ["The slopes leave out spin–orbit coupling, which can change them.", "The remaining notes are on the crystal's structure and ground state.", "The gap in r²SCAN+rVV10 is typically 20 to 30% too narrow, by our tests."], "caution": "Some of these results are doubtful; see the notes after them.", "values": {"gap_slope_with_pressure_meV_per_GPa": -1.5, "gap_slope_with_log_volume_eV": 0.05, "least_direct_gap_slope_with_log_volume_eV": null, "hydrostatic_bulk_modulus_GPa": 34.2}, "structure": {"cell": {"a": 4.75, "c": 5.181}, "sites": [["Ba", "1a", 0, 0, 0], ["Mg", "1b", "1/3", "2/3", 0.4429], ["Sb", "1c", "2/3", "1/3", 0.5404], ["H", "1b", "1/3", "2/3", 0.0746]], "relaxed_in": "r²SCAN+rVV10", "starting_structure": "a calculated one, made by putting other elements into a structure from the Materials Project or the Crystallography Open Database and relaxing it with the learned potential PET-OMat"}, "ground_state": {"method": "r²SCAN+rVV10", "program": "dft", "energy_above_hull_meV_per_atom": 0, "band_gap_eV": 2.03, "band_gap_with_spin_orbit_eV": 1.94, "magnetic_order": "none"}, "notes_on_the_results": {"notes": ["With 2% less and more volume (steps of 0.02 in ln V), and the shape and atoms relaxed, the pressure changes by +0.71 and −0.66 GPa, which is a bulk modulus of 34.2 GPa. Each 1% of volume changes a by 0.18% and c by 0.64%.", "The r²SCAN+rVV10 gap changes by 0 meV when squeezed and by +2 meV when stretched, so dE/d ln V is 0.05 eV and dE/dP is −1.5 meV per GPa. The two sides differ, so that slope is rough.", "The least direct gap changes by −55 meV when squeezed and by −24 meV when stretched. Those make no single slope. The squeezed side alone gives a dE/d ln V of 2.76 eV and the stretched side −1.20, and neither counts as a result.", "A slope of under 1 eV in the volume is within the method's error, so even its sign is unsure."]}, "run_times": {"this_property": ["r²SCAN+rVV10 relaxation in a fixed cell, 5 runs (4 atoms, 448 k-points): from 9 s (1 step) to 19 s (3 steps) on 4 vCPUs (Intel Xeon), summing to 64 s.", "r²SCAN+rVV10 single point with band energies, 3 runs (4 atoms, 5×5×5 k-mesh): from 7 s (bands at 41 k-points) to 8 s (bands at 42 k-points) on 4 vCPUs (Intel Xeon), summing to 23 s.", "Together these used 5.8 vCPU-minutes."]}}